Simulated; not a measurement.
{"formula": "CaGa2SnO6", "space_group": "R-3", "property": "spin–orbit splittings at the band edges", "method": {"name": "r²SCAN with spin–orbit coupling", "program": "dft", "known_error": "In our tests on 11 semiconductors with no atom heavier than tellurium, r²SCAN's split-off energies were typically 5% under the measured ones (in Carrier and Wei, arXiv:cond-mat/0403409), while its gaps are usually too narrow, and its spin splittings have had only one test against measurement (Sakano et al., arXiv:1205.3005)."}, "notes": ["The bands, and so the gap, were made self-consistent with spin–orbit coupling, with no atom moved.", "The crystal has an inversion, which with time reversal keeps every level twofold, so no band's spins are split.", "Coordinates of k are in the reciprocal axes of the conventional cell.", "The remaining notes are on the crystal's structure and ground state.", "The gap in r²SCAN is typically 20 to 30% too narrow, by our tests."], "values": {"r²SCAN_gap_without_the_coupling_eV": 3.95, "r²SCAN_gap_with_the_coupling_eV": 3.95, "valence_top_at": "near k = (0.22, 0.22, 0.12)", "conduction_bottom_at": "Γ", "valence_spin_splitting_meV": 0, "valence_spin_splitting_coefficient_α_eV_Å": 0, "conduction_spin_splitting_meV": 0, "conduction_spin_splitting_coefficient_α_eV_Å": 0}, "structure": {"cell": {"a": 5.201, "c": 16.561}, "sites": [["Ca", "3a", 0, 0, 0], ["Ga", "6c", 0, 0, 0.1823], ["Sn", "3b", 0, 0, 0.5], ["O", "18f", 0.0028, 0.3192, 0.8967]], "relaxed_in": "r²SCAN", "starting_structure": "a calculated one from the Open Quantum Materials Database"}, "ground_state": {"method": "r²SCAN", "program": "dft", "energy_above_hull_meV_per_atom": 53, "magnetic_order": "none"}, "notes_on_the_results": {"notes": ["Without the coupling, neither edge is a threefold level that lies clear of the other bands, so no split-off energy is given."]}, "run_times": {"this_property": ["r²SCAN+SOC single point with band energies (10 atoms, 81 k-points, with a search for the band edges over many further k-points): 9 s on 16 vCPUs (AMD EPYC)."]}}